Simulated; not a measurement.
{"formula": "RbTi2Br6", "space_group": "C2/m", "property": "orbital make-up of the electronic states", "method": {"name": "r²SCAN+U+rVV10 (U = 1.4 eV on Ti), with Löwdin's projections of the states", "program": "our DFT code", "known_error": "In our tests on eleven compounds of Cr to Ni, VASP's U, which acts on other orbitals than our DFT code's, gave the d states 1 to 9 points more of the valence edge, in one made the lowest empty state another band's, and moved the d states' centre up by up to 0.4 eV and the anion's p down by up to 0.6 in the five where those were compared, while another choice of orbitals often changes a share by 10 to 60% of itself."}, "notes": ["Our DFT code projects the states on free atoms' orbitals, made orthogonal by Löwdin's method, and our own script averages over energy, so counts and shares are approximate.", "A shell's centre is the mean energy of the middle 80% of its filled states, over all its element's atoms, and its marks are the means around their 10% and 90% points. Its count includes its share of the bonds, so a formally empty shell has one too.", "Energies are from the valence-band top, and states are counted down to −17 eV. A shell may have gaps between its marks, so its centre is a mean and needn't be a level. Weight in a distant band can pull a mark far out, and the centre too.", "The U lowers the filled states of the shell that it acts on and raises the empty ones, so these figures depend on its size.", "The shares of the highest filled and the lowest empty state are means over any states that are degenerate with them. Those within 0.3 eV can differ, since a flatter band nearby can outweigh that state.", "The rest of the states lies in shells that aren't named, such as most elements' outer s, or in no orbital, as between the atoms. Most metals' empty p shells aren't projected on, so their neighbours' counts and shares take in part of that weight.", "These states are calculated without spin–orbit coupling, which would split Br 4p and Rb 4p.", "The remaining notes are on the crystal's structure and ground state.", "In our tests on five chlorides and bromides, the gap in r²SCAN with a U was up to 1.5 eV too narrow.", "r²SCAN+U+rVV10 can choose the wrong magnetic order, or give one to a crystal that really has none.", "With a U, an order of the d orbitals can distort a crystal far more than it really does."], "caution": "The crystal's structure or ground state is in some doubt; see the notes after the results.", "values": {"filled_shells": {"Rb 4p": {"electrons_per_atom": 6.0, "centre_eV": -11.22, "lower_mark_eV": -11.3, "upper_mark_eV": -11.2}, "Ti 3d": {"electrons_per_atom": 2.5, "centre_eV": -2.13, "lower_mark_eV": -5.7, "upper_mark_eV": -0.1}, "Br 4p": {"electrons_per_atom": 5.5, "centre_eV": -3.49, "lower_mark_eV": -4.8, "upper_mark_eV": -2.4}}, "shares_within_0.3_eV_of_the_valence_band_top_percent": {"Ti 3d": 84, "Br 4p": 14, "the rest": 2}, "shares_within_0.3_eV_of_the_conduction_band_bottom_percent": {"Ti 3d": 85, "Br 4p": 14, "the rest": 2}, "shares_of_the_highest_filled_state_percent": {"Ti 3d": 81, "Br 4p": 18, "the rest": 1}, "shares_of_the_lowest_empty_state_percent": {"Ti 3d": 87, "Br 4p": 11, "the rest": 2}, "other_spins_edge_below_the_valence_band_top_eV": 2.07, "other_spins_edge_above_the_conduction_band_bottom_eV": 1.69, "top_and_bottom_have_opposite_spins": false}, "structure": {"cell": {"a": 6.759, "b": 11.448, "c": 7.827, "beta": 90.95}, "sites": [["Rb", "2a", 0, 0, 0], ["Ti", "4h", 0, 0.3413, 0.5], ["Br", "4i", 0.3695, 0, 0.71], ["Br", "8j", 0.1695, 0.1751, 0.3133]], "relaxed_in": "r²SCAN+U+rVV10 (U = 1.4 eV on Ti)", "starting_structure": "a calculated one from the Alexandria database"}, "ground_state": {"method": "r²SCAN+U+rVV10", "program": "our DFT code", "energy_above_hull_meV_per_atom": 37, "magnetic_order": "ferromagnetic", "kind_of_order_is_decided_in_this_method": false}, "notes_on_the_results": {"notes": ["The highest energy at which Rb 4p holds most of the states is −11.16 eV, and the next band begins 5.75 eV above that.", "The remaining notes are on the crystal's structure and ground state.", "The crystal's relaxation began in space group P-31m with 9 atoms in the primitive cell, and didn't keep that symmetry.", "The magnetic order is undecided, since the lowest states are too close to rank with confidence.", "The electrons with a U may settle in several states, and this is the lowest that a search found in this cell."]}, "run_times": {"this_property": ["Our DFT code, r²SCAN+U+rVV10 single point with density of states (9 atoms, 100 k-points, 700-point k-mesh for the density of states, spin-polarised): 50 s on 16 vCPUs (Intel Xeon)."]}}